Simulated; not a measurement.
{"formula": "KLiN2H4S2O6", "space_group": "P2_1", "property": "second-order optical susceptibility", "method": {"name": "r²SCAN perturbation theory to third order, for the electrons at low frequency with the ions held", "program": "The DFT code, with our own scripts for the figures over directions", "known_error": "In our tests on 17 crystals with gaps over 1.5 eV in r²SCAN, a main entry was typically 15% from the one measured with infrared light and at worst 3 times it, in NaNO₂, and small entries were far rougher."}, "notes": ["The response has local fields but no excitons, and keeps r²SCAN's own gap, which is about 6.2 eV on its k-mesh, though a mesh can miss the band edges.", "d is half of χ⁽²⁾, in Voigt's notation with x along a, y along b and z normal to both. Symmetry, and Kleinman's at low frequency, gives the entries that aren't listed, and all change sign in the inverted crystal.", "A powder's d is Kurtz and Perry's root mean square over orientations, which ignores phase matching. The largest d is a size, without its sign.", "Miller's ratio is the powder's d over the cube of the mean linear susceptibility.", "The groups that contain hydrogen are held in one orientation here. In a real crystal such groups often turn or are disordered, which can average their share of the effect away.", "The remaining notes are on the crystal's structure and ground state.", "The gap in r²SCAN is typically 20 to 30% too narrow, by our tests."], "structure": {"cell": {"a": 5.18, "b": 8.461, "c": 8.836, "beta": 105.15}, "sites": [["K", "2a", 0.2039, 0, 0.0379], ["Li", "2a", 0.0979, 0.6892, 0.6581], ["N", "2a", 0.4128, 0.3092, 0.7375], ["N", "2a", 0.4462, 0.4518, 0.4266], ["H", "2a", 0.3268, 0.5476, 0.4291], ["H", "2a", 0.3569, 0.9827, 0.5408], ["H", "2a", 0.46, 0.3397, 0.6356], ["H", "2a", 0.4897, 0.2011, 0.7771], ["S", "2a", 0.0857, 0.308, 0.7055], ["S", "2a", 0.3608, 0.3701, 0.25], ["O", "2a", 0.0022, 0.4734, 0.6789], ["O", "2a", 0.0339, 0.7116, 0.4337], ["O", "2a", 0.0334, 0.243, 0.8465], ["O", "2a", 0.0777, 0.3307, 0.2264], ["O", "2a", 0.4033, 0.4822, 0.1333], ["O", "2a", 0.4727, 0.7288, 0.738]], "relaxed_in": "r²SCAN", "starting_structure": "a measured one from the Crystallography Open Database"}, "values": {"powder_d_pm_per_V": 0.18, "largest_d_with_pump_and_harmonic_polarised_alike_pm_per_V": 0.24, "light_polarised_for_that_d": "at θ = 67° from z and φ = 34° from x", "d_pm_per_V": {"d14": -0.16, "d22": 0.15, "d16": -0.15, "d23": 0.09}, "refractive_indices_for_light_polarised": {"at θ = 3° from z and φ = 180° from x": 1.495, "along b": 1.498, "at θ = 87° from z and φ = 0° from x": 1.502}, "miller_ratio_pm_per_V": 0.093}, "ground_state": {"method": "r²SCAN", "program": "dft", "energy_above_hull_meV_per_atom": 74, "magnetic_order": "none"}, "run_times": {"this_property": ["r²SCAN DFPT Raman tensors and χ⁽²⁾ with their ground state (32 atoms, 12 k-points, 36-point k-mesh for the density and further k-points of its own for the field's response): 85 s on 16 vCPUs (Intel Xeon)."]}}